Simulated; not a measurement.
{"formula": "Cs5Am2S4AtCl8", "space_group": "Immm", "property": "altermagnetism and spin splitting", "method": {"name": "r²SCAN+rVV10", "program": "dft", "known_error": "Its classing of a given order agreed with a second analysis for all 137 antiferromagnets in our tests, so it is as sure as the calculated order and structure."}, "notes": ["In the calculated order, spins are parallel out to 3.95 Å, and opposed in all of the Am–Am pairs at 7.42 Å and in half at 8.00 Å. The real crystal's pattern can be another.", "The values leave out spin–orbit coupling.", "The remaining notes are on the crystal's structure and ground state.", "Nearly all the compounds of Am and At from which the hull is built are copies of like elements' compounds, so a missing competing phase is likelier than usual.", "Spin–orbit coupling, left out unless a result names it, is strong in At. In our r²SCAN tests it raised four astatides' formation energies by 0.2 eV per At atom, lowered KAtF₄'s by as much, and narrowed the astatides' gaps by up to 0.9 eV.", "A partly filled 5f shell has several states in r²SCAN, and a calculation can end in one that is up to 0.1 eV per atom above the lowest, with another gap and another ranking of the magnetic orders. In our tests against measurement, r²SCAN bound trivalent americium too weakly, by about 0.8 eV for each Am atom, and tetravalent by 0.4. So it can make americium divalent where it really isn't.", "The moments on americium are the spins alone, without the orbital moment. In trivalent americium, the usual kind, the orbital moment cancels the spin, so americium may really have no moment.", "r²SCAN puts the filled 5f levels of americium too high and the empty ones too low, so the real gap may be much wider than r²SCAN's, as it was by 1.5 to 2 eV in our tests of three dioxides.", "The ground state's band edges weren't searched for again with spin–orbit coupling, so its gap with that may be too wide. The ground state's two gaps alone don't show whether spin–orbit coupling has inverted the bands.", "With spin–orbit coupling a gap in r²SCAN+rVV10 is usually too narrow, unless the bands are inverted, so it needn't be nearer the real one than the gap without.", "r²SCAN+rVV10 can choose the wrong magnetic order, or give one to a crystal that really has none."], "values": {"is_altermagnet": false, "largest_spin_moment_within_a_sphere_μB": 5.56}, "structure": {"cell": {"a": 7.423, "b": 10.5, "c": 17.418}, "sites": [["Cs", "2a", 0, 0, 0], ["Cs", "8l", 0, 0.2622, 0.331], ["Am", "4j", 0.5, 0, 0.3866], ["S", "8n", 0.2483, 0.4044, 0], ["At", "2b", 0, 0.5, 0.5], ["Cl", "8l", 0, 0.2435, 0.133], ["Cl", "8m", 0.2509, 0, 0.2749]], "relaxed_in": "r²SCAN+rVV10", "starting_structure": "a guess, made by putting other elements into another crystal's structure, with its cell estimated from like compounds, by learned potentials and a fit to DFT's volumes"}, "ground_state": {"method": "r²SCAN+rVV10", "program": "dft", "energy_above_hull_meV_per_atom": 38, "magnetic_order": "antiferromagnetic"}, "notes_on_the_results": {"notes": ["It isn't an altermagnet, since a translation takes one spin's atoms to the other's, which makes the two spins' bands the same at every k-point. None of the orders that were searched is one."]}}